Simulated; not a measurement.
{"formula": "Rb8As2Se", "space_group": "Immm", "property": "electric field gradients and quadrupole couplings", "method": {"name": "r²SCAN+rVV10", "program": "dft", "known_error": "In our tests on 74 crystals, 83 quadrupole couplings of various elements lay typically 10% from the measured ones, and within 25% four times in five, though small ones can be far off."}, "notes": ["The gradients are for atoms at rest. Vzz is the tensor's principal value of largest size. A coupling is the size of eQVzz/h, for the isotope's tabulated quadrupole moment Q (Stone, IAEA, INDC(NDS)-0833, 2021). A site's number counts its element's sites in the structure's order."], "caution": "The crystal's structure or ground state is in some doubt; see the notes after the results.", "values": {"sites": {"Rb1": {"Vzz_1e21_V_per_m2": -2.34, "asymmetry": 0.48, "isotope": "87Rb", "quadrupole_coupling_size_MHz": 7.54, "highest_NQR_line_MHz": 3.92}, "Rb2": {"Vzz_1e21_V_per_m2": 2.31, "asymmetry": 0.5, "isotope": "87Rb", "quadrupole_coupling_size_MHz": 7.47, "highest_NQR_line_MHz": 3.89}, "Rb3": {"Vzz_1e21_V_per_m2": 1.25, "asymmetry": 0.41, "isotope": "87Rb", "quadrupole_coupling_size_MHz": 4.03, "highest_NQR_line_MHz": 2.07}, "As": {"Vzz_1e21_V_per_m2": -3.98, "asymmetry": 0.19, "Vzz_axis": "along a", "isotope": "75As", "quadrupole_coupling_size_MHz": 30.0, "highest_NQR_line_MHz": 15.1}, "Se": {"Vzz_1e21_V_per_m2": 6.16, "asymmetry": 0.11}}}, "structure": {"cell": {"a": 5.794, "b": 8.285, "c": 17.538}, "sites": [["Rb", "4g", 0, 0.2744, 0], ["Rb", "4i", 0, 0, 0.1836], ["Rb", "8l", 0, 0.2358, 0.3497], ["As", "4j", 0.5, 0, 0.3201], ["Se", "2b", 0, 0.5, 0.5]], "relaxed_in": "r²SCAN+rVV10", "starting_structure": "a calculated one from the Alexandria database"}, "ground_state": {"method": "r²SCAN+rVV10", "program": "dft", "energy_above_hull_meV_per_atom": 10, "magnetic_order": "none"}, "notes_on_the_results": {"notes": ["By Löwdin's projections, As's p orbital along the axis of Vzz holds 1.63 electrons, and the two across it 1.60 each on average. These counts move charge from anions to cations, so they compare only between sites with like neighbours, and to about 0.03 electron. In our tests an imbalance of under 0.2 electron followed the gradient poorly.", "The remaining notes are on the crystal's structure and ground state.", "At its size, the gap in r²SCAN+rVV10 is typically 20 to 40% too narrow, by our tests, and can be under half the real one."]}, "run_times": {"this_property": ["r²SCAN+rVV10 single point with electric field gradients (11 atoms, 120 k-points): 41 s on 4 vCPUs (Intel Xeon).", "r²SCAN+rVV10 single point (11 atoms, 120 k-points): 54 s on 4 vCPUs (Intel Xeon).", "Together these used 6.3 vCPU-minutes."]}}